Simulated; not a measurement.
{"formula": "ZnInBrCl2", "space_group": "P2_1/m", "property": "relaxed structure and formation energy", "method": {"name": "r²SCAN+rVV10", "program": "dft"}, "notes": ["The hull is built from a list of measured and predicted phases of these elements, in the same method. Most of those were relaxed by a learned potential and then loosely by DFT, which in a few left the potential's cell as it was.", "A label such as Cl1 counts that element's sites, in the structure's order.", "The formation energy is relative to hcp Zn, fcc In, solid Br₂ and Cl₂ molecules.", "Our list of phases has no other structure of this formula, so none was compared.", "The gap of a halide in r²SCAN+rVV10 is typically 25 to 35% too narrow, by our tests."], "caution": "Some of these results are doubtful; see the notes after them.", "values": {"formation_energy_eV_per_atom": -1.12, "energy_above_hull_meV_per_atom": 31, "cohesive_energy_eV_per_atom": 2.81, "band_gap_eV": 3.31, "gap_is_direct": true, "least_direct_gap_eV": 3.31, "density_g_per_cm3": 4.04, "volume_Å3_per_atom": 27.23, "magnetic_order": "none", "dimensions_of_bonding": 3, "is_polar": false, "nearest_neighbours_Å": {"Zn–Cl": 2.21, "Zn–Br": 2.37, "In–Br": 3.04}, "neighbours": {"Zn": "4 Cl (1 at 2.21, 1 at 2.29 and 2 at 2.65 Å) and 1 Br at 2.37 Å [ZnCl₄Br trigonal bipyramid]", "In": "3 Br (1 at 3.04 and 2 at 3.50 Å) and 3 Cl (2 at 3.11 and 1 at 3.36 Å) [1 more Br at 3.98 Å]", "Br": "1 Zn at 2.37 Å and 3 In (1 at 3.04 and 2 at 3.50 Å)", "Cl1": "1 Zn at 2.21 Å and 2 In at 3.11 Å", "Cl2": "3 Zn (1 at 2.29 and 2 at 2.65 Å)"}, "shortest_distances_of_other_pairs_Å": {"Zn–Zn": 3.67, "In–In": 3.94}, "lowest_mixture_of_other_formulas": [{"formula": "ZnCl2", "space_group": "P4_2/nmc", "share_of_atoms": 0.6, "formation_energy_eV_per_atom": -1.424, "structure_is_from": "the Materials Project"}, {"formula": "InBr", "space_group": "Cmcm", "share_of_atoms": 0.4, "formation_energy_eV_per_atom": -0.741, "structure_is_from": "the Materials Project"}], "energy_above_that_mixture_meV_per_atom": 31}, "structure": {"cell": {"a": 7.607, "b": 5.281, "c": 6.98, "beta": 103.82}, "sites": [["Zn", "2e", 0.0374, 0.25, 0.1881], ["In", "2e", 0.4048, 0.25, 0.7915], ["Br", "2e", 0.3496, 0.25, 0.3448], ["Cl", "2e", 0.8074, 0.25, 0.3316], ["Cl", "2e", 0.979, 0.25, 0.8511]], "relaxed_in": "r²SCAN+rVV10", "before_relaxation": {"source": "a calculated one from the Alexandria database", "space_group": "P2_1/m", "cell": {"a": 7.499, "b": 5.738, "c": 7.99, "beta": 104.43}, "sites": [["Zn", "2e", 0.0819, 0.25, 0.1575], ["In", "2e", 0.2916, 0.25, 0.6589], ["Br", "2e", 0.4048, 0.25, 0.2791], ["Cl", "2e", 0.9128, 0.25, 0.3548], ["Cl", "2e", 0.9495, 0.25, 0.8716]]}}, "notes_on_the_results": {"notes": ["DFT reaches this structure both by itself and after a learned potential has taken the relaxation's first steps. No distortion of lower symmetry was looked for, except any that an order of spins or orbitals brings, so the crystal may be unstable against one.", "The crystal's relaxation moved far from the starting structure.", "Through its 1 Br and 4 Cl, Zn shares edges with 2 Zn and 2 In, and corners with 2 Zn (Zn–Cl–Zn 168°) and 4 In. Through its 3 Br and 3 Cl, In shares edges with 2 Zn and 4 In, and corners with 4 Zn.", "The strongest bonds, judged by their lengths, form a three-dimensional network, which would be layers without the In–Br bonds of 3.50 Å or more.", "No moments survive from a start with parallel spins.", "The band gap is direct, at a point near k = (0.46, 0, −0.3). Here k is in the reciprocal axes of the conventional cell."], "on_the_method": {"known_error": "On compounds with a large volume per atom in our tests, it missed measured formation enthalpies by 0.06 eV per atom and volumes by 1.7% on average. Its competing phases and elements may have used any of our builds. Put on one zero, their energies agreed within 0.13 meV per atom in nine of ten, but about one magnetic run in fifty ended in another state."}}, "run_times": {"relaxation_and_ground_state": ["The learned potential PET-MAD, first guess at the structure, which DFT may not use (10 atoms): 16 s on 4 vCPUs (AMD EPYC).", "r²SCAN+rVV10 single point, 2 runs (10 atoms, spin-polarised): 17 s (36 k-points) and 17 s (24 k-points) on 4 vCPUs (Intel Xeon).", "r²SCAN+rVV10 relaxation, 3 runs (10 atoms): from 4 s (36 k-points, 2 steps) to 24 s (36 k-points, 13 steps) on 16 vCPUs (Intel Xeon), summing to 37 s.", "r²SCAN+rVV10 relaxation, 2 runs (10 atoms, 24 k-points): 18 s (4 steps) and 33 s (11 steps) on 4 vCPUs (Intel Xeon).", "r²SCAN+rVV10 single point with band energies, 2 runs (10 atoms, 36 k-points): 4 s (bands at 50 k-points) and 6 s (bands at 97 k-points) on 16 vCPUs.", "r²SCAN+rVV10 single point with band energies, 2 runs (10 atoms, 36 k-points): 14 s (bands at 25 k-points) and 14 s (bands at 10 k-points) on 4 vCPUs (Intel Xeon).", "Together these used 21 vCPU-minutes."]}}